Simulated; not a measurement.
{"formula": "CoZn3", "space_group": "P6_3/mmc", "property": "plasma frequency and Fermi velocity", "method": {"name": "r²SCAN", "program": "The DFT code and BoltzTraP2 26.3.1", "known_error": "In our tests on 28 metals, its plasma frequencies missed the measured ones by 13% in the median and were mostly too high, most of all in the magnets Fe and FeSn, at 1.7 and 2.6 times the measured."}, "notes": ["BoltzTraP2 interpolated the bands from 316 irreducible k-points. The sums over the Fermi surface are at 300 K, without spin–orbit coupling. The plasma frequency is Drude's, unscreened. All electrons are taken to have one mean free path λ, which isn't calculated. Correlations that make electrons heavier are left out.", "These are the figures of the magnetic order that is given, and can change much with that order.", "The remaining notes are on the crystal's structure and ground state.", "r²SCAN puts the magnetic metals Cr, Fe and Co too low in energy beside many of their compounds, so one that has been made can seem unstable, most of all where that element is among its competing phases.", "r²SCAN can give a metal moments that are too large, or that the real one lacks, and can choose the wrong order."], "caution": "The crystal's structure or ground state is in some doubt; see the notes after the results.", "structure": {"cell": {"a": 5.274, "c": 4.252}, "sites": [["Co", "2c", "1/3", "2/3", 0.25], ["Zn", "6h", 0.8299, 0.6598, 0.25]], "relaxed_in": "r²SCAN", "starting_structure": "a calculated one from the Alexandria database"}, "values": {"plasma_frequency_eV": 3.65, "rms_fermi_velocity_1e5_m_per_s": 4.07, "resistivity_times_mean_free_path_1e-16_ohm_m2": 16.1, "lowest_plasma_frequency_eV": 2.59, "highest_plasma_frequency_eV": 4.07, "resistivity_times_mean_free_path_along_best_axis_1e-16_ohm_m2": 13.2, "resistivity_times_mean_free_path_along_worst_axis_1e-16_ohm_m2": 28.3}, "ground_state": {"method": "r²SCAN", "program": "dft", "energy_above_hull_meV_per_atom": 58, "magnetic_order": "antiferromagnetic"}, "notes_on_the_results": {"notes": ["The plasma frequency is 4.07 eV in the ab plane and 2.59 along c, with a root mean square of 3.65. On their own k-mesh, these sums have 0.39 states per eV and atom at the Fermi level.", "The resistivity times λ is 13.2 × 10⁻¹⁶ Ω m² in the ab plane and 28.3 along c, with a harmonic mean of 16.1.", "The remaining notes are on the crystal's structure and ground state.", "Another structure of this formula, one from the Materials Project in space group I4/mmm, lies 24 meV per atom below the crystal.", "In its magnetic order, a distortion shifts atoms by up to 0.09 Å, which is averaged out in the structure that is given."]}, "run_times": {"this_property": ["r²SCAN single point with band energies, 5 runs (16 atoms, 450 k-points, spin-polarised): from 21 s (bands at 54 k-points) to 57 s (bands at 320 k-points) on 16 vCPUs (AMD EPYC), summing to 3.3 min.", "BoltzTraP2, band interpolation and Boltzmann transport, 3 runs (16 atoms, 12 bands): from 5 s (54 irreducible k-points) to 6 s (147 irreducible k-points) on 4 vCPUs, summing to 16 s.", "Together these used 54 vCPU-minutes."]}}